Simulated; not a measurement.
{"formula": "Ti6AlBi2", "space_group": "P-62m", "property": "Bader charges", "method": {"name": "r²SCAN, with Bader's analysis of the density", "program": "our DFT code", "known_error": "In our tests on over 100 crystals, our DFT code's and VASP's mean charges of an element differed by 0.01 e in the median, and by about 0.3 e at most, in perchlorates, where our DFT code's match a calculation with all the electrons."}, "notes": ["Sites are numbered by element in the order of the structure's list, and are given only where an element's atoms differ by 0.05 e or more.", "A Bader charge is not an oxidation state: in a salt it's usually smaller, and in an alloy it also counts how the atoms share the space.", "Our own script averages the atoms' charges, and gives any maximum of the density on a bond between two like atoms of a non-metal or metalloid to those atoms.", "Electrons between the atoms, as in an electride, count as an atom's unless the density has a maximum there.", "The values leave out spin–orbit coupling."], "values": {"mean_charges_e": {"Ti": 0.88, "Al": -1.87, "Bi": -1.72}, "charges_of_unlike_sites_e": {"Ti1": 0.93, "Ti2": 0.84}, "mean_basin_volumes_Å3": {"Ti": 14.0, "Al": 23.0, "Bi": 32.8}}, "structure": {"cell": {"a": 7.183, "c": 3.864}, "sites": [["Ti", "3f", 0.3845, 0, 0], ["Ti", "3g", 0.7692, 0, 0.5], ["Al", "1a", 0, 0, 0], ["Bi", "2d", "1/3", "2/3", 0.5]], "relaxed_in": "r²SCAN", "starting_structure": "a calculated one from the Open Quantum Materials Database"}, "ground_state": {"method": "r²SCAN", "program": "our DFT code", "energy_above_hull_meV_per_atom": 35, "magnetic_order": "none"}, "run_times": {"this_property": ["Our DFT code, r²SCAN single point with Bader charges (9 atoms, 637 k-points): 48 s on 4 vCPUs (AMD EPYC)."]}}